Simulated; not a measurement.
{"formula": "LuH2", "space_group": "Fm-3m", "property": "relaxed structure and ground state", "method": {"name": "r²SCAN0", "program": "dft", "in_general": "The crystal is relaxed with density functional theory in a plane-wave PAW code, using r²SCAN0, a hybrid of r²SCAN with a quarter of exact exchange, with spin. DFT starts from a learned potential's guess (PET-MAD or PET-OMat) where that lies near the starting structure, and from the starting structure too where the guess goes far. A few collinear magnetic orders are tried wherever a moment survives, and the relaxation keeps the starting symmetry unless such an order lowers it. All this is at 0 K, for perfectly ordered crystals, without zero-point energy, spin–orbit coupling, a Hubbard U or long-range dispersion forces. Here r²SCAN relaxes each crystal first and searches its magnetic orders. r²SCAN0 then relaxes it again on a coarser k-mesh, and its energy is corrected to the usual mesh by the change that r²SCAN shows between the two. In HSE06, where we tested it, that leaves an error of about 2 meV per atom in an insulator, and up to 20 in a metal. Where both functionals give a crystal no moments and a gap of over 0.15 eV, and r²SCAN shows that the coarser mesh displaces its structure, that is corrected in the same way."}, "notes": ["r²SCAN0 began from r²SCAN's result, and ran on a coarser k-mesh. Its energy is corrected to the usual mesh by the change that r²SCAN shows between the two, which in a metal leaves it uncertain by 5 to 20 meV per atom."], "values": {"volume_Å3_per_atom": 10.48, "density_g_per_cm3": 9.35, "formation_energy_eV_per_atom": -0.776, "band_gap_eV": 0.0, "magnetic_order": "none"}, "structure": {"cell": {"a": 5.01}, "sites": [["Lu", "4a", 0, 0, 0], ["H", "8c", 0.25, 0.25, 0.25]], "relaxed_in": "r²SCAN0", "starting_structure": "a measured one from the Crystallography Open Database", "before_relaxation": {"space_group": "Fm-3m", "cell": {"a": 5.033}, "sites": [["Lu", "4a", 0, 0, 0], ["H", "8c", 0.25, 0.25, 0.25]]}}, "measured": ["Measured at an unlisted temperature: a = 5.033 Å (Wyckoff, Crystal Structures, volume 1, 1963; COD 9009021). The relaxed volume is 1.4% smaller."], "notes_on_the_results": {"notes": ["Relaxed LuH₂: space group Fm-3m, 3 atoms in the primitive cell, 10.48 Å³ per atom, 9.35 g/cm³", "Neighbours: Lu has 8 H at 2.17 Å and 12 Lu at 3.54 Å [LuH₈ cube]. H has 4 Lu at 2.17 Å.", "Formation energy: −0.776 eV per atom, from hcp Lu (space group P6_3/mmc, ferromagnetic in the lowest state that our search found in r²SCAN0, unlike the real metal) and H₂ molecules.", "Magnetism: no moments. No lower state with moments came from a search in r²SCAN.", "r²SCAN had relaxed the crystal to 10.37 Å³ per atom.", "Band gap (r²SCAN0): none, so it is a metal."]}, "run_times": {"this_calculation": ["r²SCAN single point, 6 runs (3 atoms): from 2 s (7×7×7 k-mesh, spin-polarised) to 4 s (10×10×10 k-mesh, spin-polarised, light settings) on 4 vCPUs, summing to 16 s.", "r²SCAN relaxation, 2 runs (3 atoms, 4 steps): 3 s (11×11×11 k-mesh) and 13 s (19×19×19 k-mesh) on 4 vCPUs (AMD EPYC).", "r²SCAN0 relaxation (3 atoms, 9×9×9 k-mesh, 4 steps): 45 s on 16 vCPUs (AMD EPYC).", "Together these used 14 vCPU-minutes."]}}